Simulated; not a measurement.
{"formula": "MoTe2", "space_group": "R3m", "property": "spin–orbit splittings at the band edges", "method": {"name": "r²SCAN with spin–orbit coupling", "program": "dft", "known_error": "In our tests on 11 semiconductors with no atom heavier than tellurium, r²SCAN's split-off energies were typically 5% under the measured ones (in Carrier and Wei, arXiv:cond-mat/0403409), while its gaps are usually too narrow, and its spin splittings have had only one test against measurement (Sakano et al., arXiv:1205.3005)."}, "notes": ["The bands, and so the gap, were made self-consistent with spin–orbit coupling, with no atom moved.", "Coordinates of k are in the reciprocal axes of the conventional cell.", "The remaining notes are on the crystal's structure and ground state.", "Without spin–orbit coupling, a narrow gap in r²SCAN+rVV10 of a compound of Sb, Te, Hg or Tl can be too wide as well as too narrow."], "structure": {"cell": {"a": 3.546, "c": 21.337}, "sites": [["Mo", "3a", 0, 0, 0], ["Te", "3a", 0, 0, 0.2494], ["Te", "3a", 0, 0, 0.4174]], "relaxed_in": "r²SCAN+rVV10", "starting_structure": "a calculated one from the Alexandria database"}, "values": {"r²SCAN_gap_without_the_coupling_eV": 0.94, "r²SCAN_gap_with_the_coupling_eV": 0.91, "valence_top_at": "zone-boundary point k = (0, 0, 1.5)", "conduction_bottom_at": "near k = (0.21, 0.21, 0)", "valence_spin_splitting_meV": 0, "valence_spin_splitting_coefficient_α_eV_Å": "under 0.05", "conduction_spin_splitting_meV": 21}, "measured": ["Measured on MoTe2 (2H, P63/mmc): band gap 0.88 eV (300 K, infrared measurement at ambient conditions).", "Measured on MoTe2 (phase not stated): band gap 1.0 eV (layer-type structure).", "Measured on MoTe2 (2H, P63/mmc): band gap 1.0 eV."], "ground_state": {"method": "r²SCAN+rVV10", "program": "dft", "energy_above_hull_meV_per_atom": 0, "magnetic_order": "none"}, "notes_on_the_results": {"notes": ["Without the coupling, neither edge is a threefold level that lies clear of the other bands, so no split-off energy is given.", "Spins at the valence edge: the band's two branches lie within 1 meV of each other. Near the zone-boundary point k = (0, 0, 1.5) they have no splitting that is linear in k, or one with a coefficient under 0.05 eV Å.", "Spins at the conduction edge: the band's two branches lie 21 meV apart. The edge is a valley away from the k-points at which time reversal makes them meet, so it has no Rashba coefficient. Of such points the band comes nearest to the edge at the zone-boundary point k = (0, 0.5, 1), 368 meV higher, near which its branches part by 2αk, with α of 0.07 eV Å along [1 0 0] and next to nothing across it."]}, "run_times": {"this_property": ["r²SCAN single point, 2 runs (3 atoms): 4 s (196 k-points) and 8 s (578 k-points) on 4 vCPUs.", "r²SCAN single point with band energies, 2 runs (3 atoms, 196 k-points): 3 s (bands at 25 k-points) and 5 s (bands at 95 k-points) on 4 vCPUs (AMD EPYC).", "r²SCAN+SOC single point with band energies (3 atoms, 196 k-points, with a search for the band edges): 37 s on 4 vCPUs (AMD EPYC).", "Together these used 3.8 vCPU-minutes."]}}